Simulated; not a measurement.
{"formula": "LiBaCl3", "space_group": "Pm-3m", "property": "relaxed structure and formation energy", "method": {"name": "r²SCAN", "program": "dft", "known_error": "On oxides and halides in our tests, it missed measured formation enthalpies by 0.07 eV per atom and volumes by 1% on average. Its competing phases and elements may have used any of our builds. Put on one zero, their energies agreed within 0.13 meV per atom in nine of ten, but about one magnetic run in fifty ended in another state."}, "notes": ["A learned potential took the relaxation's first steps, and DFT finished it. No distortion of lower symmetry was looked for, except any that an order of spins or orbitals brings, so the crystal may be unstable against one.", "The hull is built from a list of measured and predicted phases of these elements, in the same method. Most of those were relaxed by a learned potential and then loosely by DFT, which in a few left the potential's cell as it was.", "The formation energy is relative to bcc Li, bcc Ba and Cl₂ molecules.", "Our list of phases has no other structure of this formula, so none was compared.", "The gap of a halide in r²SCAN is typically 25 to 35% too narrow, by our tests."], "values": {"formation_energy_eV_per_atom": -2.543, "energy_above_hull_meV_per_atom": 56, "cohesive_energy_eV_per_atom": 4.04, "band_gap_eV": 4.82, "gap_is_direct": false, "least_direct_gap_eV": 4.87, "density_g_per_cm3": 3.62, "volume_Å3_per_atom": 23.0, "magnetic_order": "none", "dimensions_of_bonding": 3, "is_polar": false, "nearest_neighbours_Å": {"Li–Cl": 2.43, "Ba–Cl": 3.44}, "neighbours": {"Li": "6 Cl at 2.43 Å [LiCl₆ octahedron]", "Ba": "12 Cl at 3.44 Å [BaCl₁₂ cuboctahedron]", "Cl": "2 Li at 2.43 Å (180° apart) and 4 Ba at 3.44 Å"}, "lowest_mixture_of_other_formulas": [{"formula": "BaCl2", "space_group": "Fm-3m", "share_of_atoms": 0.6, "formation_energy_eV_per_atom": -2.951, "structure_is_from": "the Materials Project"}, {"formula": "LiCl", "space_group": "Fm-3m", "share_of_atoms": 0.4, "formation_energy_eV_per_atom": -2.071, "structure_is_from": "the Materials Project"}], "energy_above_that_mixture_meV_per_atom": 56}, "structure": {"cell": {"a": 4.863}, "sites": [["Li", "1a", 0, 0, 0], ["Ba", "1b", 0.5, 0.5, 0.5], ["Cl", "3d", 0.5, 0, 0]], "relaxed_in": "r²SCAN", "before_relaxation": {"source": "a calculated one from the Alexandria database", "space_group": "Pm-3m", "cell": {"a": 4.914}, "sites": [["Li", "1a", 0, 0, 0], ["Ba", "1b", 0.5, 0.5, 0.5], ["Cl", "3d", 0.5, 0, 0]]}}, "notes_on_the_results": {"notes": ["Through its 6 Cl, Li shares faces with 8 Ba, and corners with 6 Li (Li–Cl–Li 180°). Through its 12 Cl, Ba shares faces with 8 Li and 6 Ba, and corners with 12 Ba.", "The BaCl₂ in the mixture lies 4 meV per atom below its usual form, which is in space group Pnma (COD 1528836).", "No moments survive from a start with parallel spins.", "The band gap is indirect, from R to Γ. The least direct gap lies at Γ."]}, "run_times": {"relaxation_and_ground_state": ["The learned potential PET-MAD, first guess at the structure, which DFT may not use (5 atoms): 12 s on 4 vCPUs (Intel Xeon).", "r²SCAN single point, 2 runs (5 atoms): 3 s (5×5×5 k-mesh, spin-polarised) and 9 s (500 k-points) on 4 vCPUs.", "r²SCAN relaxation (5 atoms, 5×5×5 k-mesh, 2 steps): 5 s on 4 vCPUs (Intel Xeon).", "r²SCAN single point with band energies, 2 runs (5 atoms, 5×5×5 k-mesh): 6 s (bands at 36 k-points) and 6 s (bands at 11 k-points) on 4 vCPUs (Intel Xeon).", "Together these used 2.7 vCPU-minutes."]}}